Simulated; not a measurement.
{"formula": "K2Na3GaBr6", "space_group": "C2/m", "property": "orbital make-up of the electronic states", "method": {"name": "r²SCAN+rVV10, with Löwdin's projections of the states", "program": "our DFT code", "known_error": "In our tests on 61 crystals, our DFT code and VASP agreed within 0.05 eV on a centre and 1 point on a share nine times in ten, but another choice of orbitals often changes a share by 10 to 60% of itself, and typically moves a centre by 0.1 eV, or by 0.3 for an early metal's d and 0.7 for a metal's p."}, "notes": ["Our DFT code projects the states on free atoms' orbitals, made orthogonal by Löwdin's method, and our own script averages over energy, so counts and shares are approximate.", "A shell's centre is the mean energy of the middle 80% of its filled states, over all its element's atoms, and its marks are the means around their 10% and 90% points. Its count includes its share of the bonds, so a formally empty shell has one too.", "Energies are from the valence-band top, and states are counted down to −17 eV. A shell may have gaps between its marks, so its centre is a mean and needn't be a level. Weight in a distant band can pull a mark far out, and the centre too.", "The shares of the highest filled and the lowest empty state are means over any states that are degenerate with them. Those within 0.3 eV can differ, since a flatter band nearby can outweigh that state.", "The rest of the states lies in shells that aren't named, such as most elements' outer s, or in no orbital, as between the atoms. Most metals' empty p shells aren't projected on, so their neighbours' counts and shares take in part of that weight.", "These states are calculated without spin–orbit coupling, which would split Br 4p.", "The remaining notes are on the crystal's structure and ground state.", "The gap of a halide in r²SCAN+rVV10 is typically 25 to 35% too narrow, by our tests."], "values": {"filled_shells": {"K 3p": {"electrons_per_atom": 6.0, "centre_eV": -12.61, "lower_mark_eV": -12.8, "upper_mark_eV": -12.5}, "Ga 4s": {"electrons_per_atom": 1.9, "centre_eV": -2.95, "lower_mark_eV": -4.5, "upper_mark_eV": -0.2}, "Ga 4p": {"electrons_per_atom": 0.9, "centre_eV": null, "lower_mark_eV": null, "upper_mark_eV": -1.8}, "Br 4p": {"electrons_per_atom": 5.7, "centre_eV": -1.89, "lower_mark_eV": -2.7, "upper_mark_eV": -1.3}}, "shares_within_0.3_eV_of_the_valence_band_top_percent": {"Br 4p": 62, "Ga 4s": 35, "the rest": 2}, "shares_within_0.3_eV_of_the_conduction_band_bottom_percent": {"Ga 4p": 69, "Br 4p": 11, "the rest": 20}, "shares_of_the_highest_filled_state_percent": {"Br 4p": 64, "Ga 4s": 35, "the rest": 1}, "shares_of_the_lowest_empty_state_percent": {"Ga 4p": 60, "Br 4p": 7, "the rest": 34}}, "structure": {"cell": {"a": 19.117, "b": 4.332, "c": 8.788, "beta": 104.63}, "sites": [["K", "4i", 0.3348, 0, 0.1713], ["Na", "2a", 0, 0, 0], ["Na", "4i", 0.3335, 0, 0.6672], ["Ga", "2c", 0, 0, 0.5], ["Br", "4i", 0.1607, 0, 0.0967], ["Br", "4i", 0.1701, 0, 0.5643], ["Br", "4i", 0.4933, 0, 0.757]], "relaxed_in": "r²SCAN+rVV10", "starting_structure": "a calculated one from the Alexandria database"}, "ground_state": {"method": "r²SCAN+rVV10", "program": "our DFT code", "energy_above_hull_meV_per_atom": 55, "magnetic_order": "none"}, "notes_on_the_results": {"notes": ["Part of Ga 4p lies far down, among the s bands, which pull its lower mark down to −14.1 eV, and can pull its centre too, which comes out at −3.77 eV, so neither is given as a value.", "The highest energy at which K 3p holds most of the states is −12.47 eV, and the next band begins 7.90 eV above that."]}, "run_times": {"this_property": ["Our DFT code, r²SCAN+rVV10 single point with density of states (12 atoms, 108 k-points, 1,183-point k-mesh for the density of states): 24 s on 16 vCPUs (AMD EPYC)."]}}